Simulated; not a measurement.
{"formula": "PtInF6", "space_group": "C2/m", "property": "band gap", "method": {"name": "HSE06, without phonons or spin–orbit coupling", "program": "dft", "known_error": "In our one test on a magnet of a 4d or 5d metal HSE06's gap was about 2 eV wider than the measured one, and in 44 magnetic insulators of 3d metals it missed by 0.7 eV on average."}, "notes": ["The least direct gap is taken within one spin.", "HSE06's band edges were sought on its k-mesh, at points where the ground state's bands lie at or near their edges, and where its own levels pointed to a narrower gap. So a place that symmetry doesn't fix is usually taken from those bands, and is only rough.", "Excitations within a partly filled d shell can absorb light far below this gap.", "Spin–orbit coupling, which is left out, may change this gap.", "Coordinates of k are in the reciprocal axes of the conventional cell.", "The remaining notes are on the crystal's structure and ground state.", "The magnetic orders were compared without spin–orbit coupling, which is strong on Pt, and can change which is lowest.", "r²SCAN+rVV10 can choose the wrong magnetic order, or give one to a crystal that really has none."], "caution": "The crystal's structure or ground state is in some doubt; see the notes after the results.", "structure": {"cell": {"a": 5.321, "b": 8.147, "c": 5.301, "beta": 105.05}, "sites": [["Pt", "2a", 0, 0, 0], ["In", "2d", 0, 0.5, 0.5], ["F", "4i", 0.2753, 0, 0.7499], ["F", "8j", 0.2235, 0.1581, 0.2435]], "relaxed_in": "r²SCAN+rVV10", "starting_structure": "a calculated one from the Alexandria database"}, "values": {"band_gap_eV": 2.83, "gap_type": "between opposite spins", "valence_top_at": "zone-boundary point k = (0, 1, 0)", "conduction_bottom_at": "near k = (0.5, 0, −0.48)", "least_direct_gap_eV": 3.27, "least_direct_gap_at": "near k = (0.19, 1, 0.29)", "band_gap_with_spin_orbit_eV": null, "sizes_of_the_largest_moments_within_atomic_spheres_μB": {"Pt": 0.57}}, "ground_state": {"method": "r²SCAN+rVV10", "program": "dft", "energy_above_hull_meV_per_atom": 133, "band_gap_eV": 1.45, "band_gap_with_spin_orbit_eV": 1.31, "magnetic_order": "ferromagnetic", "kind_of_order_is_decided_in_this_method": false}, "notes_on_the_results": {"notes": ["The valence top is in the majority spin, and the conduction bottom in the other.", "HSE06 with spin–orbit coupling isn't set up here for magnets. The change that the coupling makes in r²SCAN+rVV10 would leave a gap of 2.69 eV, but what it does to this partly filled shell there needn't hold in HSE06.", "The remaining notes are on the crystal's structure and ground state.", "The magnetic order is undecided, since the lowest states are too close to rank with confidence."]}, "run_times": {"this_property": ["HSE06 single point with band energies (8 atoms, 64 k-points, bands at 2 k-points, spin-polarised): 19 s on 16 vCPUs (Intel Xeon)."]}}